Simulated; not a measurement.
{"formula": "YMgAu2Ga2", "space_group": "P-3m1", "property": "orbital make-up of the electronic states", "method": {"name": "r²SCAN, with Löwdin's projections of the states", "program": "our DFT code", "known_error": "In our tests on 61 crystals, our DFT code and VASP agreed within 0.05 eV on a centre and 1 point on a share nine times in ten, but another choice of orbitals often changes a share by 10 to 60% of itself, and typically moves a centre by 0.1 eV, or by 0.3 for an early metal's d and 0.7 for a metal's p."}, "notes": ["Our DFT code projects the states on free atoms' orbitals, made orthogonal by Löwdin's method, and our own script averages over energy, so counts and shares are approximate.", "A shell's centre is the mean energy of the middle 80% of its filled states, over all its element's atoms, and its marks are the means around their 10% and 90% points. Its count includes its share of the bonds, so a formally empty shell has one too.", "Energies are from the Fermi level, and states are counted down to −12 eV, or −17 for Y 4d, Ga 4s and Ga 4p. A shell may have gaps between its marks, so its centre is a mean and needn't be a level. Weight in a distant band can pull a mark far out, and the centre too.", "Densities of states are of both spins, and are converged to about 5%, except beside narrow peaks and in dips. Those at the Fermi level are averaged over about 0.1 eV, so beside a steep edge they take in its tail.", "The rest of the states lies in shells that aren't named, such as most elements' outer s, or in no orbital, as between the atoms. Most metals' empty p shells aren't projected on, so their neighbours' counts and shares take in part of that weight.", "The d shell of Y is wide enough to take in part of the neighbours' states, so its weight in the filled states and at the Fermi level can be too high.", "These states are calculated without spin–orbit coupling, which would split Au 5d."], "structure": {"cell": {"a": 4.427, "c": 6.805}, "sites": [["Y", "1a", 0, 0, 0], ["Mg", "1b", 0, 0, 0.5], ["Au", "2d", "1/3", "2/3", 0.2809], ["Ga", "2d", "1/3", "2/3", 0.723]], "relaxed_in": "r²SCAN", "starting_structure": "a calculated one from the Alexandria database"}, "values": {"filled_shells": {"Y 4d": {"electrons_per_atom": 2.1, "centre_eV": -2.58, "lower_mark_eV": -6.9, "upper_mark_eV": -0.2}, "Au 5d": {"electrons_per_atom": 9.6, "centre_eV": -5.31, "lower_mark_eV": -6.3, "upper_mark_eV": -4.2}, "Ga 4s": {"electrons_per_atom": 1.4, "centre_eV": -6.79, "lower_mark_eV": -9.1, "upper_mark_eV": -2.2}, "Ga 4p": {"electrons_per_atom": 2.8, "centre_eV": -3.01, "lower_mark_eV": -6.6, "upper_mark_eV": -0.4}}, "states_at_the_fermi_level_per_eV_per_atom": 0.44, "mean_states_per_eV_per_atom_in_ranges_from_the_fermi_level": {"−1.5 to 0 eV": 0.41, "−0.3 to 0 eV": 0.46, "0 to 0.3 eV": 0.41, "0 to 1.5 eV": 0.31}, "shares_at_the_fermi_level_percent": {"Ga 4p": 44, "Y 4d": 34, "Au 5d": 8, "Ga 4s": 2, "the rest": 12}, "states_at_the_fermi_level_per_eV_per_atom_of_its_element": {"Y 4d": 0.9, "Au 5d": 0.11, "Ga 4s": 0.023, "Ga 4p": 0.59}}, "ground_state": {"method": "r²SCAN", "program": "our DFT code", "energy_above_hull_meV_per_atom": 7, "magnetic_order": "none"}, "notes_on_the_results": {"notes": ["Within 1.5 eV of the Fermi level the density of states, per eV and atom and averaged over about 0.1 eV, is highest (0.46) at −0.20 eV. It stays above half of that from −2.68 to +1.33 eV, which reaches beyond those 1.5 eV. Within 1.5 eV of the Fermi level it is lowest (0.19) at the upper end of that range."]}, "run_times": {"this_property": ["Our DFT code, r²SCAN single point with density of states (6 atoms, 405 k-points, 2,890-point k-mesh for the density of states): 11 s on 16 vCPUs (AMD EPYC)."]}}